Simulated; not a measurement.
{"formula": "La2Pd3AuZn4", "space_group": "P-4m2", "property": "Mössbauer parameters", "of": {"nucleus": "197Au"}, "method": {"name": "r²SCAN", "program": "dft", "known_error": "Those of linear gold(I) were 11 to 38% too small, and those of square-planar gold(III) up to 1.9 mm/s off, most of all where the measured one is near zero."}, "notes": ["Spin–orbit coupling is left out, which can move the gradients at and beside Au. In our tests it moved some heavy elements' by next to nothing, and Bi's in Bi₂Se₃ by over half.", "The line was fitted to shifts from −1.47 to +2.45 mm/s, so one outside that range may be further off."], "values": {"sites": {"Au": {"isomer_shift_mm_per_s": null, "quadrupole_splitting_mm_per_s": 0.75, "Vzz_1e21_V_per_m2": 7.04, "asymmetry": 0, "Vzz_axis": "along c"}}}, "structure": {"cell": {"a": 4.362, "c": 10.347}, "sites": [["La", "2g", 0, 0.5, 0.247], ["Pd", "1a", 0, 0, 0], ["Pd", "2g", 0, 0.5, 0.6272], ["Au", "1b", 0.5, 0.5, 0], ["Zn", "1c", 0.5, 0.5, 0.5], ["Zn", "1d", 0, 0, 0.5], ["Zn", "2g", 0, 0.5, 0.8692]], "relaxed_in": "r²SCAN", "starting_structure": "a calculated one from the Alexandria database"}, "ground_state": {"method": "r²SCAN", "program": "dft", "energy_above_hull_meV_per_atom": 44, "magnetic_order": "none"}, "notes_on_the_results": {"notes": ["The parameters are for atoms at rest. Velocities are for the γ ray of 77.3 keV. The splitting has the sign of eQVzz, for the ground level's tabulated quadrupole moment Q of +547 mb (Stone, IAEA, INDC(NDS)-0833, 2021).", "At Au the isomer shift comes out as +4.46 mm/s.", "By Löwdin's projections in the DFT code, Au's d orbitals hold 9.70 electrons, and dxy + dx²−y² − (dxz + dyz)/2 − dz² is +0.01, with z along the axis of Vzz. These counts move charge from anions to cations, so they compare only between sites with like neighbours, and to about 0.03 electron. A positive imbalance makes Vzz more positive, but uneven p orbitals, which aren't counted, often outweigh it.", "The isomer shift is against a source in Pt, from the density at the nucleus by a straight line that is fitted to the measured shifts of 12 sites. It misses those by nearly a fifth of their range, so the shift isn't given as a value."]}, "run_times": {"this_property": ["r²SCAN single point with electric field gradients (10 atoms, 1,960 k-points): 1.7 min on 4 vCPUs (Intel Xeon).", "r²SCAN single point with electric field gradients on a coarser k-mesh as a check (10 atoms, 968 k-points): 72 s on 4 vCPUs (Intel Xeon).", "r²SCAN single point (10 atoms, 432 k-points): 38 s on 4 vCPUs (AMD EPYC).", "Together these used 14 vCPU-minutes."]}}